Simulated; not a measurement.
{"formula": "Nb3IBr7", "space_group": "P3m1", "property": "a calculation that gave no result", "of": {"calculation": "magnetocrystalline anisotropy", "settings": {"functional": "r2SCAN", "self-consistent": false}}, "method": {"name": "magnetocrystalline anisotropy, for the crystal as relaxed in r²SCAN+rVV10", "program": "dft"}, "notes": ["The remaining notes are on the crystal's structure and ground state.", "r²SCAN+rVV10 can choose the wrong magnetic order, or give one to a crystal that really has none."], "caution": "The crystal's structure or ground state is in some doubt; see the notes after the results.", "structure": {"cell": {"a": 7.139, "c": 6.912}, "sites": [["Nb", "3d", 0.1351, 0.8649, 0], ["I", "1a", 0, 0, 0.3127], ["Br", "1b", "1/3", "2/3", 0.7925], ["Br", "3d", 0.502, 0.498, 0.2053], ["Br", "3d", 0.8324, 0.1676, 0.7484]], "relaxed_in": "r²SCAN+rVV10", "starting_structure": "a calculated one from the Alexandria database"}, "ground_state": {"method": "r²SCAN+rVV10", "program": "dft", "energy_above_hull_meV_per_atom": 10, "magnetic_order": "antiferromagnetic"}, "notes_on_the_results": {"notes": ["The anisotropy is not settled, since the spins' response to spin–orbit coupling could not be solved in second variation. Self-consistent runs, which don't need that response, weren't made.", "The remaining notes are on the crystal's structure and ground state.", "Where a spin is spread over several atoms, as here, the gap in r²SCAN+rVV10 was typically about half of HSE06's in our tests."]}, "run_times": {"this_calculation": ["r²SCAN single point with force-theorem magnetic anisotropy, stopped by an error (22 atoms, 36 k-points, spin-polarised): 3.7 min on 16 vCPUs (Intel Xeon).", "r²SCAN single point (22 atoms, 36 k-points, spin-polarised): 3.0 min on 4 vCPUs (Intel Xeon).", "pymatgen, Ewald sums of magnetic dipoles: 1 s on 4 vCPUs (AMD EPYC).", "Together these used 71 vCPU-minutes."]}}